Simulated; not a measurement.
{"formula": "MnCO3", "space_group": "R-3c", "property": "the elastic constants, and the bulk, shear and Young's moduli", "method": {"name": "small strains, starting from the crystal as relaxed in SCAN", "program": "VASP 6.6.1", "run_in": "SCAN", "as_run": ["VASP strained the relaxed crystal, in SCAN."], "by_quantity": ["bulk modulus: SCAN, Hill's mean"], "in_general": "The cell is strained slightly along each independent direction, its atoms are relaxed, and the elastic constants are read from the stresses, in the ground state's own method and magnetic order. The moduli are Hill's means for a dense polycrystal at 0 K. They say how a perfect crystal gives at first, and nothing of when it yields or breaks. Our DFT code, VASP or ABINIT gives the forces and stresses, and our own scripts fit the constants to them. Outside our DFT code they also relax the atoms, and they correct VASP's stress for its cutoff."}, "notes": ["VASP strained the relaxed crystal, in SCAN."], "values": {"bulk_modulus_in_GPa": 115, "shear_modulus_in_GPa": 49, "Young's_modulus_in_GPa": 128}, "structure": {"cell": {"a": 4.759, "c": 15.5}, "sites": [["Mn", "6b", 0, 0, 0], ["C", "6a", 0, 0, 0.25], ["O", "18e", 0.2697, 0, 0.25]], "relaxed_in": "SCAN", "starting_structure": "a measured one from the Crystallography Open Database"}, "notes_on_the_results": {"notes": ["Elastic constants in GPa (atoms relaxed under strains of about 1%, x along a and y in the plane of a and b): C₁₁ = 227, C₁₂ = 96.0, C₁₃ = 77.0, C₃₃ = 131, C₄₄ = 43.5, C₁₄ = 19.3.", "A polycrystal, by Hill's mean: bulk modulus 115 GPa, shear modulus 48.8 GPa, Young's modulus 128 GPa, Poisson's ratio 0.31."]}, "run_times": {"this_calculation": ["The learned potential PET-OMat, finite-difference Hessian to precondition DFT's relaxation, 5 runs (10 atoms): 9 to 11 s each on 4 vCPUs (AMD EPYC), summing to 53 s.", "VASP, SCAN relaxation in a fixed cell for the elastic constants, 5 runs (10 atoms, 196 k-points, spin-polarised): from 4.2 min (2 steps) to 12 min (4 steps) on 16 vCPUs, summing to 38 min.", "Together these used 10 vCPU-hours."]}}